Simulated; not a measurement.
{"formula": "Ti5Sn3Se", "space_group": "P6_3/mcm", "property": "electric field gradients and quadrupole couplings", "method": {"name": "r²SCAN", "program": "dft", "known_error": "In our tests on 74 crystals, 83 quadrupole couplings of various elements lay typically 10% from the measured ones, and within 25% four times in five, though small ones can be far off."}, "notes": ["The gradients are for atoms at rest. Vzz is the tensor's principal value of largest size. A coupling is the size of eQVzz/h, for the isotope's tabulated quadrupole moment Q (Stone, IAEA, INDC(NDS)-0833, 2021). A site's number counts its element's sites in the structure's order.", "Spin–orbit coupling is left out, which can move the gradients at and beside Sn. In our tests it moved some heavy elements' by next to nothing, and Bi's in Bi₂Se₃ by over half."], "caution": "Some of these results are doubtful; see the notes after them.", "structure": {"cell": {"a": 8.168, "c": 5.727}, "sites": [["Ti", "4d", "1/3", "2/3", 0], ["Ti", "6g", 0.2602, 0, 0.25], ["Sn", "6g", 0.6011, 0, 0.25], ["Se", "2b", 0, 0, 0]], "relaxed_in": "r²SCAN", "starting_structure": "a guess, made by putting other elements into another crystal's structure, and relaxing or resizing it with learned potentials"}, "values": {"sites": {"Ti1": {"Vzz_1e21_V_per_m2": -2.95, "asymmetry": 0.0, "Vzz_axis": "along c (towards a neighbouring Ti)", "isotope": "49Ti", "quadrupole_coupling_size_MHz": 17.6, "highest_NQR_line_MHz": 3.78}, "Ti2": {"Vzz_1e21_V_per_m2": 2.39, "asymmetry": 0.39, "Vzz_axis": "along c", "isotope": "49Ti", "quadrupole_coupling_size_MHz": 14.3, "highest_NQR_line_MHz": 3.01}, "Sn": {"Vzz_1e21_V_per_m2": 13.0, "asymmetry": 0.67}, "Se": {"Vzz_1e21_V_per_m2": -2.97, "asymmetry": 0.0}}}, "ground_state": {"method": "r²SCAN", "program": "dft", "energy_above_hull_meV_per_atom": 3, "magnetic_order": "none"}, "notes_on_the_results": {"notes": ["At Sn and Se, a coarser mesh of k-points may change the gradient by up to a quarter, or by 0.04 × 10²¹ V/m² where it is small."]}, "run_times": {"this_property": ["r²SCAN single point with electric field gradients (18 atoms, 704 k-points): 15 s on 16 vCPUs (AMD EPYC).", "r²SCAN single point with electric field gradients (18 atoms, 324 k-points): 27 s on 4 vCPUs (AMD EPYC).", "Together these used 5.8 vCPU-minutes."]}}